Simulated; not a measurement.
{"formula": "Sc4Pd2In5", "space_group": "P2/m", "property": "relaxed structure and formation energy", "method": {"name": "r²SCAN", "program": "dft", "known_error": "On alloys and other crystals with few anions or none in our tests, it missed measured formation enthalpies by 0.05 eV per atom and volumes by 1.5% on average. Its competing phases and elements may have used any of our builds. Put on one zero, their energies agreed within 0.13 meV per atom in nine of ten, but about one magnetic run in fifty ended in another state."}, "notes": ["A learned potential took the relaxation's first steps, and DFT finished it. No distortion of lower symmetry was looked for, except any that an order of spins or orbitals brings, so the crystal may be unstable against one.", "The hull is built from a list of measured and predicted phases of these elements, in the same method. Most of those were relaxed by a learned potential and then loosely by DFT, which in a few left the potential's cell as it was.", "In our tests the cohesive energies of 22 transition metals missed by 0.4 eV per atom on average, and a compound carries its elements' errors in proportion.", "The states at the Fermi level are averaged over about 0.1 eV.", "A label such as Sc1 counts that element's sites, in the structure's order.", "The formation energy is relative to hcp Sc (ferromagnetic in r²SCAN, unlike the real metal; the moments lower that metal by about 40 meV per Sc atom), fcc Pd (ferromagnetic in r²SCAN, unlike the real metal; the moments lower that metal by about 10 meV per Pd atom) and tetragonal In.", "Our list of phases has no other structure of this formula, so none was compared."], "structure": {"cell": {"a": 7.552, "b": 3.324, "c": 9.376, "beta": 94.34}, "sites": [["Sc", "2m", 0.281, 0, 0.5663], ["Sc", "2m", 0.3099, 0, 0.1448], ["Pd", "2n", 0.4226, 0.5, 0.3625], ["In", "1b", 0, 0.5, 0], ["In", "2n", 0.0416, 0.5, 0.3301], ["In", "2n", 0.3434, 0.5, 0.8593]], "relaxed_in": "r²SCAN", "before_relaxation": {"source": "a calculated one from the Open Quantum Materials Database", "space_group": "P2/m", "cell": {"a": 7.592, "b": 3.33, "c": 9.383, "beta": 94.61}, "sites": [["Sc", "2m", 0.2832, 0, 0.5683], ["Sc", "2m", 0.3076, 0, 0.1455], ["Pd", "2n", 0.4214, 0.5, 0.3624], ["In", "1b", 0, 0.5, 0], ["In", "2n", 0.0396, 0.5, 0.3317], ["In", "2n", 0.3454, 0.5, 0.8613]]}}, "values": {"formation_energy_eV_per_atom": -0.661, "energy_above_hull_meV_per_atom": 34, "cohesive_energy_eV_per_atom": 3.96, "band_gap_eV": 0.0, "states_at_fermi_level_per_eV_per_atom": 0.58, "unenhanced_sommerfeld_coefficient_mJ_per_K2_per_mol_of_atoms": 1.37, "density_g_per_cm3": 6.84, "volume_Å3_per_atom": 21.34, "magnetic_order": "none", "dimensions_of_bonding": 3, "is_polar": false, "nearest_neighbours_Å": {"Sc–Pd": 2.72, "Pd–In": 2.83, "In–In": 3.0}, "neighbours": {"Sc1": "4 Pd (2 at 2.80 and 2 at 2.83 Å), 6 In (2 at 3.16 and 4 at 3.21 Å) and 2 Sc at 3.32 Å", "Sc2": "2 Pd at 2.72 Å (75° apart), 8 In (4 at 3.10, 2 at 3.18 and 2 at 3.23 Å) and 2 Sc at 3.32 Å", "Pd": "6 Sc (2 at 2.72, 2 at 2.80 and 2 at 2.83 Å), 1 Pd at 2.75 Å and 2 In at 2.83 and 2.87 Å", "In1": "6 In (2 at 3.00, 2 at 3.09 and 2 at 3.32 Å) and 4 Sc at 3.10 Å", "In2": "1 Pd at 2.87 Å, 5 In (1 at 3.09, 2 at 3.29 and 2 at 3.32 Å) and 6 Sc (2 at 3.16, 2 at 3.21 and 2 at 3.23 Å)", "In3": "1 Pd at 2.83 Å, 5 In at 3.00 to 3.41 Å and 6 Sc (2 at 3.10, 2 at 3.18 and 2 at 3.21 Å)"}, "lowest_mixture_of_other_formulas": [{"formula": "Sc3Pd2In4", "space_group": "P-6", "share_of_atoms": 0.614, "formation_energy_eV_per_atom": -0.724, "structure_is_by_analogy": true}, {"formula": "Sc5Pd2In4", "space_group": "Pbam", "share_of_atoms": 0.25, "formation_energy_eV_per_atom": -0.746, "structure_is_by_analogy": true}, {"formula": "ScIn2", "space_group": "Cmmm", "share_of_atoms": 0.136, "formation_energy_eV_per_atom": -0.467, "structure_is_from": "the Materials Project"}], "energy_above_that_mixture_meV_per_atom": 34}, "notes_on_the_results": {"notes": ["No lower state came from starting with parallel or opposed spins."]}, "run_times": {"relaxation_and_ground_state": ["The learned potential PET-MAD, first guess at the structure, which DFT may not use (11 atoms): 10 s on 4 vCPUs (AMD EPYC).", "r²SCAN single point, 10 runs: from 6 s (11 atoms, 140 k-points, light settings) to 99 s (11 atoms, 140 k-points, spin-polarised, light settings) on 4 vCPUs, summing to 5.7 min.", "r²SCAN single point, 3 runs (11 atoms): from 9 s (140 k-points, spin-polarised, light settings) to 16 s (360 k-points) on 16 vCPUs, summing to 36 s.", "r²SCAN relaxation (11 atoms, 160 k-points, 7 steps): 35 s on 4 vCPUs (Intel Xeon 6975P-C).", "r²SCAN single point with band energies (11 atoms, 192 k-points, bands at 289 k-points): 16 s on 16 vCPUs (Intel Xeon).", "Together these used 40 vCPU-minutes."]}}